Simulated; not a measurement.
{"formula": "La3Al2MoO9", "space_group": "P-3m1", "property": "electric field gradients and quadrupole couplings", "method": {"name": "r²SCAN+U (U = 2.7 eV on Mo)", "program": "dft", "known_error": "In our tests on 74 crystals, none a known magnet or with a U, 83 quadrupole couplings lay typically 10% from the measured ones, but small ones can be far off, and in four salts with nearly degenerate d orbitals Fe's Mössbauer splittings were mostly 1.6 to 3 times too large."}, "notes": ["The gradients are for atoms at rest. Vzz is the tensor's principal value of largest size. A coupling is the size of eQVzz/h, for the isotope's tabulated quadrupole moment Q (Stone, IAEA, INDC(NDS)-0833, 2021). A site's number counts its element's sites in the structure's order.", "The gradients are those of the magnetic state, whose order, uneven filling of the orbitals or slight distortion can give a site a gradient or an asymmetry that the structure's symmetry forbids. Where it makes a site's atoms differ, the largest is given. An NQR line leaves out the hyperfine field of that order, which would split it.", "The remaining notes are on the crystal's structure and ground state.", "The gap in r²SCAN+U may be too narrow, but a U on Mo or W can also open a gap in a crystal that is really a metal.", "r²SCAN+U can choose the wrong magnetic order, or give one to a crystal that really has none."], "caution": "The crystal's structure or ground state is in some doubt; see the notes after the results.", "structure": {"cell": {"a": 5.455, "c": 6.795}, "sites": [["La", "1a", 0, 0, 0], ["La", "2d", "1/3", "2/3", 0.3219], ["Al", "2d", "1/3", "2/3", 0.8408], ["Mo", "1b", 0, 0, 0.5], ["O", "3e", 0.5, 0, 0], ["O", "6i", 0.1729, 0.8271, 0.683]], "relaxed_in": "r²SCAN+U (U = 2.7 eV on Mo)", "starting_structure": "a calculated one from the Alexandria database"}, "values": {"sites": {"La1": {"Vzz_1e21_V_per_m2": -0.052, "asymmetry": 0.39, "isotope": "139La", "quadrupole_coupling_size_MHz": 0.26, "highest_NQR_line_MHz": 0.055}, "La2": {"Vzz_1e21_V_per_m2": 2.81, "asymmetry": 0.0, "isotope": "139La", "quadrupole_coupling_size_MHz": 14.0, "highest_NQR_line_MHz": 3.0}, "Al": {"Vzz_1e21_V_per_m2": 0.082, "asymmetry": 0.03, "Vzz_axis": "along c", "isotope": "27Al", "quadrupole_coupling_size_MHz": 0.291, "highest_NQR_line_MHz": 0.087}, "Mo": {"Vzz_1e21_V_per_m2": -2.64, "asymmetry": 0.03, "isotope": "95Mo", "quadrupole_coupling_size_MHz": 1.41, "highest_NQR_line_MHz": 0.422}, "O1": {"Vzz_1e21_V_per_m2": 1.81, "asymmetry": 0.2, "isotope": "17O", "quadrupole_coupling_size_MHz": 1.12, "highest_NQR_line_MHz": 0.334}, "O2": {"Vzz_1e21_V_per_m2": 1.92, "asymmetry": 0.36, "isotope": "17O", "quadrupole_coupling_size_MHz": 1.19, "highest_NQR_line_MHz": 0.348}}}, "ground_state": {"method": "r²SCAN+U", "program": "dft", "energy_above_hull_meV_per_atom": 73, "magnetic_order": "antiferromagnetic"}, "notes_on_the_results": {"notes": ["By Löwdin's projections, Al's p orbital along the axis of Vzz holds 0.47 electrons, and the two across it 0.47 each on average. These counts move charge from anions to cations, so they compare only between sites with like neighbours, and to about 0.03 electron. In our tests an imbalance of under 0.2 electron followed the gradient poorly.", "The remaining notes are on the crystal's structure and ground state.", "A non-collinear magnetic order, of which none was calculated, is likely to be lower."]}, "run_times": {"this_property": ["r²SCAN+U single point with electric field gradients (30 atoms, 144 k-points, spin-polarised): 40 s on 16 vCPUs (AMD EPYC).", "r²SCAN+U single point (30 atoms, 144 k-points, spin-polarised): 39 s on 16 vCPUs (AMD EPYC).", "Together these used 21 vCPU-minutes."]}}